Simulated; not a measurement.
{"formula": "Sr2Au5Sb3", "space_group": "Ibam", "property": "relaxed structure and formation energy", "method": {"name": "r²SCAN+rVV10", "program": "dft"}, "notes": ["A learned potential took the relaxation's first steps, and DFT finished it. No distortion of lower symmetry was looked for, except any that an order of spins or orbitals brings, so the crystal may be unstable against one.", "The values with spin–orbit coupling rest on a further run, with no atom moved. All the others leave it out.", "The hull is built from a list of measured and predicted phases of these elements, in the same method. Most of those were relaxed by a learned potential and then loosely by DFT, which in a few left the potential's cell as it was.", "In our tests the cohesive energies of 22 transition metals missed by 0.4 eV per atom on average, and a compound carries its elements' errors in proportion.", "The states at the Fermi level are averaged over about 0.1 eV.", "A label such as Au1 counts that element's sites, in the structure's order.", "The formation energy is relative to fcc Sr (ferromagnetic in r²SCAN+rVV10, unlike the real metal; the moments lower that metal by about 8 meV per Sr atom), fcc Au and rhombohedral Sb.", "Our list of phases has no other structure of this formula, so none was compared."], "structure": {"cell": {"a": 11.511, "b": 12.907, "c": 6.547}, "sites": [["Sr", "8j", 0.2355, 0.1286, 0], ["Au", "4a", 0, 0, 0.25], ["Au", "8g", 0, 0.2675, 0.25], ["Au", "8j", 0.1503, 0.3848, 0], ["Sb", "4b", 0.5, 0, 0.25], ["Sb", "8j", 0.1229, 0.8659, 0]], "relaxed_in": "r²SCAN+rVV10", "before_relaxation": {"source": "a calculated one from the Alexandria database", "space_group": "Ibam", "cell": {"a": 11.67, "b": 13.167, "c": 6.634}, "sites": [["Sr", "8j", 0.2325, 0.1295, 0], ["Au", "4a", 0, 0, 0.25], ["Au", "8g", 0, 0.271, 0.25], ["Au", "8j", 0.1533, 0.3869, 0], ["Sb", "4b", 0.5, 0, 0.25], ["Sb", "8j", 0.1201, 0.8646, 0]]}}, "values": {"formation_energy_eV_per_atom": -0.547, "energy_above_hull_meV_per_atom": 62, "cohesive_energy_eV_per_atom": 3.68, "band_gap_eV": 0.0, "states_at_fermi_level_per_eV_per_atom": 0.33, "unenhanced_sommerfeld_coefficient_mJ_per_K2_per_mol_of_atoms": 0.78, "density_g_per_cm3": 10.42, "volume_Å3_per_atom": 24.32, "magnetic_order": "none", "formation_energy_with_spin_orbit_eV_per_atom": -0.548, "band_gap_with_spin_orbit_eV": 0.0, "states_at_fermi_level_with_spin_orbit_per_eV_per_atom": 0.32, "dimensions_of_bonding": 3, "is_polar": false, "nearest_neighbours_Å": {"Au–Sb": 2.62, "Sr–Au": 3.41}, "neighbours": {"Sr": "10 Au at 3.41 to 3.71 Å and 6 Sb at 3.47 to 3.83 Å [1 more Sb at 4.13 Å]", "Au1": "4 Sb at 2.77 Å, 4 Au (2 at 3.27 and 2 at 3.45 Å) and 4 Sr at 3.58 Å", "Au2": "3 Sb (2 at 2.76 and 1 at 3.00 Å), 5 Au (2 at 2.82, 2 at 3.27 and 1 at 3.45 Å) and 4 Sr (2 at 3.64 and 2 at 3.71 Å)", "Au3": "3 Sb (1 at 2.62 and 2 at 2.81 Å), 2 Au at 2.82 Å and 4 Sr (1 at 3.41, 1 at 3.45 and 2 at 3.53 Å)", "Sb1": "6 Au (4 at 2.81 and 2 at 3.00 Å), 2 Sb at 3.27 Å and 4 Sr at 3.83 Å [distorted cuboctahedron]", "Sb2": "5 Au (1 at 2.62, 2 at 2.76 and 2 at 2.77 Å) and 4 Sr (1 at 3.47, 2 at 3.52 and 1 at 3.63 Å) [1 more Sr at 4.13 Å]"}, "lowest_mixture_of_other_formulas": [{"formula": "SrAuSb", "space_group": "P6_3/mmc", "share_of_atoms": 0.6, "formation_energy_eV_per_atom": -1.002}, {"formula": "Au", "share_of_atoms": 0.25}, {"formula": "AuSb2", "space_group": "Pa-3", "share_of_atoms": 0.15, "formation_energy_eV_per_atom": -0.055, "structure_is_from": "the Materials Project"}], "energy_above_that_mixture_meV_per_atom": 62}, "notes_on_the_results": {"notes": ["The relaxed crystal is itself among the listed phases, one from Alexandria.", "No lower state came from starting with parallel spins."], "on_the_method": {"known_error": "On compounds with a large volume per atom in our tests, it missed measured formation enthalpies by 0.06 eV per atom and volumes by 1.7% on average. Its competing phases and elements may have used any of our builds. Put on one zero, their energies agreed within 0.13 meV per atom in nine of ten, but about one magnetic run in fifty ended in another state."}}, "run_times": {"relaxation_and_ground_state": ["The learned potential PET-MAD, first guess at the structure, which DFT may not use (20 atoms): 14 s on 4 vCPUs (AMD EPYC).", "r²SCAN+rVV10 single point (20 atoms, 24 k-points, spin-polarised): 48 s on 4 vCPUs (Intel Xeon).", "r²SCAN+rVV10 single point, 4 runs (20 atoms): from 16 s (81 k-points, light settings) to 40 s (256 k-points) on 16 vCPUs (Intel Xeon), summing to 1.7 min.", "r²SCAN+rVV10 relaxation, 2 runs (20 atoms): 39 s (256 k-points, 5 steps) and 75 s (96 k-points, 6 steps) on 16 vCPUs.", "r²SCAN+rVV10 single point with band energies (20 atoms, 96 k-points, bands at 108 k-points): 48 s on 16 vCPUs (Intel Xeon).", "r²SCAN+rVV10 single point with density of states (20 atoms, 45 k-points, 360-point k-mesh for the density of states): 69 s on 16 vCPUs (Intel Xeon).", "r²SCAN+rVV10+SOC single point with density of states (20 atoms, 45 k-points, 360-point k-mesh for the density of states): 1.9 min on 16 vCPUs (Intel Xeon).", "Together these used 2.1 vCPU-hours."]}}